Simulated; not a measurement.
{"subject": "Segregation of P in place of Co to the coincidence interface of Si-terminated CoSi2(111) with Ta-terminated WC-type TaN(0001)", "series": ["Guests in place of Co at the coincidence interface of Si-terminated CoSi2(111) with Ta-terminated WC-type TaN(0001), in which the guest changes", "P in place of Co at the interfaces of CoSi2 (fluorite), in which the other material or the faces that meet changes"], "method": "Plane-wave PAW r²SCAN, at a cutoff of 510 eV, with no spin–orbit coupling, zero-point energy or entropy. The periodic cell has 189 sites and one guest for every 0.86 nm² of the interface, 9.9 Å from its images. Its size is fixed, and its second interface, whose atoms are held, is 15.5 Å away across the CoSi2. The learned potential PET-MAD proposed forms at the interface from 50 starts. r²SCAN relaxed 6 of those forms, mostly the likeliest to be lowest. The perfect crystal, in a cell of 96 sites, was searched likewise. Throughout, the perfect crystal included, the guest replaces one Co atom. It may prefer another sort of site, which isn't compared here. A guest beside a vacancy wasn't tried, and a large one may lie lower there. Nor was it tried on the sites of the TaN or inside that, where it may lie lower. Relaxations ran to 0.015 eV/Å, looser than the program's default, on 4 k-points with a Gaussian smearing of 0.25 eV. Each energy is a single point on 24 k-points, at a smearing of 0.15 eV, with a search for lower electronic states, extrapolated to no smearing. In those the program solves a few k-points and interpolates to the rest, which isn't its default, and the search's trials take a coarser mesh. The other cells' meshes are about as dense. The other methods are such single points on r²SCAN's lowest structures, scaled to their own volume of CoSi2: PBEsol (480 eV, lengths × 0.9993) and RPBE (480 eV, lengths × 1.0144). Neighbours are an element's atoms up to 1.25 times as far as its nearest. A segregation energy is a form's energy less that of the guest's lowest form in the perfect crystal, so a negative one means that the interface binds it. Whether the guest would dissolve or precipitate isn't tested.", "known_errors": "In our tests on 6 cases at interfaces, twice the area moved the lowest segregation energy by 0.04 eV on average (8% of the mean size, and at most 0.11 eV), and the change in the work of separation by 0.07 eV on average (8% of the mean size, and at most 0.18 eV). Harder searches on other potentials found a form over 0.05 eV lower, in the bulk or at the interface, in none of 20 random cases, and on the faces in 4 of 20. None of those tests had a compound wire or SiO2. ", "lab_check": "Too few measurements could be compared to pass or fail our segregation energies at interfaces. Against the only one, a loosely measured enthalpy at Al's interface with Al₂O₃, r²SCAN bound the guest too weakly, by 57% of the measured size.", "clean_interface": {"method": "r²SCAN", "surface_cells_of_wire_and_partner": [7, 12], "angle_between_their_shortest_lattice_vectors_deg": 10.9, "wire_strain_percent": 0, "partner_principal_strains_percent": [-2.2, -2.2], "wire_thickness_A": 15.5, "partner_thickness_A": 11.0, "wire_atoms_in_a_full_layer": 21, "wire_atoms_added_at_the_interface": 0, "wires_outer_layers": [{"atoms": 21, "spacing_from_the_partners_first_layer_A": 2.78}], "pairs_across_the_interface": {"Co-N": {"shortest_A": 3.96}, "Co-Ta": {"shortest_A": 2.75, "within_3.55_A": {"pairs_per_nm2": 21.0, "mean_A": 3.06}}, "Si-N": {"shortest_A": 3.57}, "Si-Ta": {"shortest_A": 2.42, "within_3.37_A": {"pairs_per_nm2": 25.7, "mean_A": 2.79}}}, "a_layer_of_the_wire": "It has 3 planes, over which its values are means. The outermost plane is 2.15 Å from the partner's first layer.", "work_of_separation_J_m2": 3.88, "work_of_parting_one_layer_within_the_wire_J_m2": 2.96, "found_by": "learned potentials' searches over translations and the number of the wire's formula units, with the lowest forms relaxed in r²SCAN. The orientation and termination were chosen, and the interface was kept sharp."}, "in_the_perfect_crystal": [{"form": "in place of Co", "r²SCAN": {"site_without_the_guest": {"neighbours": "8 Si at a mean 2.30 Å", "Voronoi_volume_A3": 10.6}, "guest_to_neighbours_A": {"Si": [2.45, 2.45, 2.46, 2.46, 2.46, 2.46, 2.46, 2.46]}, "guest_Voronoi_volume_A3": 12.8, "largest_move_of_the_host_A": 0.15, "guest_Bader_charge_e": -1.69}}], "at_the_interface": [{"form": "in place of Co, 0.8 Å from the plane (the roomiest site)", "such_places_per_nm2": 1.17, "r²SCAN": {"site_without_the_guest": {"neighbours": "7 Si at a mean 2.39 Å and 3 Ta at a mean 3.03 Å", "Voronoi_volume_A3": 12.5}, "guest_off_that_site_A": 0.84, "guest_to_neighbours_A": {"Si": [2.37, 2.44, 2.54, 2.58, 2.81], "Ta": [2.49, 2.52, 2.76]}, "guest_Voronoi_volume_A3": 14.7, "largest_move_of_the_host_A": 0.87, "guest_Bader_charge_e": -1.19, "segregation_energy_eV": -0.04}}, {"form": "in place of Co, 0.8 Å from the plane", "such_places_per_nm2": 1.17, "r²SCAN": {"site_without_the_guest": {"neighbours": "7 Si at a mean 2.36 Å and 3 Ta at a mean 3.12 Å", "Voronoi_volume_A3": 12.4}, "guest_off_that_site_A": 0.79, "guest_to_neighbours_A": {"Si": [2.39, 2.44, 2.56, 2.58, 2.69], "Ta": [2.51, 2.51, 2.83]}, "guest_Voronoi_volume_A3": 14.6, "largest_move_of_the_host_A": 0.64, "guest_Bader_charge_e": -1.16, "segregation_energy_eV": -0.04}}, {"form": "in place of Co, 1.8 Å from the plane", "such_places_per_nm2": 1.17, "r²SCAN": {"site_without_the_guest": {"neighbours": "7 Si at a mean 2.27 Å", "Voronoi_volume_A3": 11.2}, "guest_off_that_site_A": 0.33, "guest_to_neighbours_A": {"Si": [2.34, 2.36, 2.37, 2.43, 2.47, 2.51, 2.56], "Ta": [2.81]}, "guest_Voronoi_volume_A3": 13.2, "largest_move_of_the_host_A": 0.45, "guest_Bader_charge_e": -1.7, "segregation_energy_eV": 0.47}}, {"form": "in place of Co, 1.9 Å from the plane (the tightest site)", "such_places_per_nm2": 1.17, "r²SCAN": {"site_without_the_guest": {"neighbours": "7 Si at a mean 2.23 Å and 1 Ta at a mean 2.94 Å", "Voronoi_volume_A3": 10.5}, "guest_off_that_site_A": 0.34, "guest_to_neighbours_A": {"Si": [2.34, 2.36, 2.37, 2.46, 2.48, 2.5, 2.52], "Ta": [2.74]}, "guest_Voronoi_volume_A3": 13.0, "largest_move_of_the_host_A": 0.62, "guest_Bader_charge_e": -1.75, "segregation_energy_eV": 0.58}}, {"form": "in place of Co, 0.8 Å from the plane", "such_places_per_nm2": 1.17, "r²SCAN": {"site_without_the_guest": {"neighbours": "7 Si at a mean 2.34 Å and 3 Ta at a mean 3.02 Å", "Voronoi_volume_A3": 11.8}, "guest_off_that_site_A": 0.74, "guest_to_neighbours_A": {"Si": [2.4, 2.4, 2.48, 2.6, 2.61], "Ta": [2.51, 2.54, 2.97]}, "guest_Voronoi_volume_A3": 14.4, "largest_move_of_the_host_A": 0.76, "guest_Bader_charge_e": -1.22, "segregation_energy_eV": 0.67}}, {"form": "in place of Co, 1.0 Å from the plane", "such_places_per_nm2": 1.17, "r²SCAN": {"site_without_the_guest": {"neighbours": "7 Si at a mean 2.32 Å and 3 Ta at a mean 3.08 Å", "Voronoi_volume_A3": 11.5}, "guest_off_that_site_A": 0.71, "guest_to_neighbours_A": {"Si": [2.44, 2.46, 2.47, 2.49, 2.59], "Ta": [2.55, 2.63]}, "guest_Voronoi_volume_A3": 14.4, "largest_move_of_the_host_A": 0.95, "guest_Bader_charge_e": -1.29, "segregation_energy_eV": 0.77}}], "lowest_form": {"segregation_energy_eV": {"r²SCAN": -0.04, "PBEsol": -0.23, "RPBE": -0.16}, "agreement": "In PBEsol and RPBE the interface binds the guest. In r²SCAN the value is within 0.05 eV of zero. They span 0.19 eV, or 83% of the largest."}, "cohesion": {"method": "The cell is parted between its two materials by 13 Å of vacuum, with a dipole correction, and relaxed. The change in the work of separation is the guest's energy on the faces less that in its lowest form at the interface (Rice and Wang's measure), so a positive one strengthens it and a negative one embrittles it. This is ideal brittle parting, with no plasticity, and it matters only as far as the guest gathers there. r²SCAN relaxed 2 of the potential's forms on the faces. The two materials stay joined at the cell's second interface.", "lab_check": "This sort missed its lab check, of the sign of a guest's effect on adhesion. With the guest in the lowest form that counted on either face, r²SCAN (in some cases r²SCAN+rVV10) had the right sign in 12 of 13 cases where it lowers a measured adhesion, and in 6 of 11 where it raises one (3 of 11 before we found values on oxides' faces unsound, and stopped counting them). With the guest kept on the wire's face those were 9 of 13 and 9 of 11. Most of the measurements are loose, and a bare face can be far more reactive than a real one.", "with_the_guest_on_the_face_of_the_wire": {"form": "in place of Co, 0.3 Å beneath the outermost plane of the face of CoSi2", "r²SCAN": {"site_without_the_guest": {"neighbours": "7 Si at a mean 2.29 Å"}, "guest_off_that_site_A": 0.38, "guest_to_neighbours_A": {"Si": [2.38, 2.39, 2.39, 2.53, 2.53, 2.53, 2.77]}, "largest_move_of_the_host_A": 0.23, "guest_Bader_charge_e": -1.36, "change_in_work_function_eV": -0.3, "segregation_energy_eV": -1.5}, "change_in_work_of_separation_eV_per_guest": {"r²SCAN": -1.45, "PBEsol": -1.17, "RPBE": -1.16}, "at_this_coverage": {"r²SCAN": {"J_m2": -0.27, "percent_of_the_clean_work": -7.0}}, "agreement": "The methods agree on the sign. In r²SCAN, PBEsol and RPBE it lowers the work of this parting, which isn't the easiest. They span 0.29 eV, or 20% of the largest."}, "with_the_guest_on_the_face_of_the_other_material": {"form": "1.8 Å beyond the outermost plane of the face of TaN, with one Co site left empty on the other face", "r²SCAN": {"site_without_the_guest": {"neighbours": "7 Si at a mean 2.29 Å"}, "guest_to_neighbours_A": {"Ta": [2.49, 2.49, 2.49], "N": [3.28]}, "largest_move_of_the_host_A": 0.12, "guest_Bader_charge_e": -1.05, "change_in_work_function_eV": 0.09, "segregation_energy_eV": -2.42}, "change_in_work_of_separation_eV_per_guest": {"r²SCAN": -2.38, "PBEsol": -1.82, "RPBE": -2.11}, "at_this_coverage": {"r²SCAN": {"J_m2": -0.45, "percent_of_the_clean_work": -11.5}}, "agreement": "The methods agree on the sign. In r²SCAN, PBEsol and RPBE it lowers the work of separation of the interface. They span 0.56 eV, or 24% of the largest."}, "notes_on_the_results": {"doubts": ["The clean CoSi2 parts more easily within itself, so this isn't where the joint would break, and its own atoms may also gain by staying on the other face."]}}, "structure": {"about": "The lowest form at the interface, relaxed in r²SCAN, in Å, from the guest outwards. The interface is normal to z.", "cell": [[9.396, 3.255, 0.0], [-7.517, 6.51, 0.0], [-0.164, 0.915, 26.537]], "atoms": "P 0.00 0.00 0.00; Si 2.07 -1.14 -0.17; Si -0.47 2.36 -0.41; Ta -1.45 -0.18 2.01; Ta 1.29 -0.70 2.05; Si -2.41 -0.79 -0.21; Si -0.25 -1.92 -1.70; Ta 0.44 1.95 1.91; Si 1.72 1.40 -1.73; Si -2.21 1.49 -1.84; Si -0.35 0.41 -3.36; Ta -0.55 -2.90 1.88; Co 1.62 -3.05 -1.08; Co 3.53 0.32 -0.90; Co -2.05 -2.95 -0.68; N -0.23 -1.29 3.44; Co 1.47 3.41 -0.68; N -1.15 1.45 3.38; N 1.67 0.89 3.42; Ta -2.40 2.55 1.82; Ta 3.23 1.39 1.91; Co -4.00 0.31 -1.20; Si -0.16 -4.17 -0.31; Co -0.33 -1.75 -3.93; Co -2.20 3.65 -0.73; Si 3.53 -1.90 -1.84; Co 1.57 1.43 -3.93; Ta 2.23 -3.41 1.84; Ta -3.33 -2.38 1.83; N -3.04 -0.75 3.34; Ta -4.24 0.35 1.76; N 2.60 -1.83 3.36; Ta 4.13 -1.28 1.82; Si -4.05 2.35 -0.28; Si 1.57 -2.91 -3.33; Si -4.02 -1.88 -1.79; Si 3.49 0.34 -3.26; Si -2.16 -2.91 -3.17; Co -2.17 1.51 -4.07; N 0.74 3.60 3.29; Ta -1.47 -0.20 4.82; Si 1.56 3.59 -3.19; Ta 1.36 -0.75 4.84; Si 1.58 -0.73 -4.78; Ta 0.42 1.97 4.80; N -2.10 -3.46 3.28; N 0.70 -4.01 3.31; Si -4.06 0.37 -3.42; Si -2.17 3.63 -3.24; Si -2.19 -0.69 -4.82; Si -0.27 2.58 -4.80; Si 5.43 -0.68 -0.34; N -3.98 1.98 3.28; N 4.49 0.33 3.33; Co 3.47 -1.81 -4.05; Ta -0.53 -2.93 4.78; Si -5.78 -0.65 -0.28; Ta -2.41 2.51 4.76; Ta 3.24 1.42 4.80; Co -4.02 -1.85 -4.04; Si -0.33 -3.93 -4.78; Ta -3.35 -2.38 4.76; Ta 2.29 -3.47 4.76; Si -5.95 1.32 -1.81; N -0.21 -1.30 6.24; Si 3.45 2.49 -4.78; Ta -4.29 0.34 4.76; Ta 4.18 -1.30 4.76; N -1.15 1.43 6.24; Si -0.32 -1.75 -6.29; N 1.68 0.88 6.26; Si 1.56 1.48 -6.28; N -5.83 -0.21 3.31; N 5.44 -2.36 3.25; Si -4.10 2.54 -4.82; Si -2.20 1.50 -6.35; N -3.04 -0.76 6.22; N 2.62 -1.85 6.23; N 0.73 3.59 6.21; Si 5.36 -0.73 -4.80; Co 1.56 -0.68 -7.06; Ta -7.09 0.85 1.84; Co -6.00 1.42 -4.06; N -2.10 -3.47 6.21; Si 3.44 -1.77 -6.34; N 0.73 -4.02 6.22; Ta 7.02 -1.84 1.65; Co -2.20 -0.67 -7.09; Co -0.31 2.59 -7.07; N -3.97 1.95 6.21; Si 7.24 -1.85 -1.67; N 4.49 0.33 6.24; Si -4.08 -1.77 -6.34; Ta -1.46 -0.21 7.68; Si -0.31 0.42 -7.83; Ta 1.37 -0.76 7.70; Ta 0.42 1.95 7.70; Co -0.33 -3.91 -7.06; Ta -0.52 -2.94 7.66; Co 7.23 -1.80 -3.94; Ta -2.40 2.50 7.69; Si 1.55 -2.83 -7.86; Ta 3.24 1.41 7.74; N -5.84 -0.22 6.23; Si 3.43 0.41 -7.85; N 5.43 -2.38 6.21; Co -4.09 2.58 -7.10; Ta -7.10 0.87 4.76; Ta 6.99 -1.84 4.72; Si -2.20 -2.83 -7.86; Ta -3.34 -2.38 7.68; Ta -4.28 0.32 7.68; Si 1.55 3.69 -7.85; Si -5.97 1.49 -6.35; Ta 4.18 -1.30 7.69; Si -4.10 0.40 -7.84; Co 5.33 -0.68 -7.08; N -0.19 -1.32 9.08; Co -5.98 -0.69 -7.07; N -1.14 1.42 9.13; N 1.68 0.85 9.18; Si 1.56 -0.65 -9.35; N -3.01 -0.75 9.10; Si -2.22 -0.64 -9.37; N 2.63 -1.88 9.11; Si 7.21 -1.76 -6.29; Si -0.33 2.63 -9.36; Ta -5.21 3.03 7.66; N 0.71 3.57 9.10; Si 5.32 -2.84 -7.83; N -2.09 -3.47 9.07; N -3.96 1.93 9.12; Co -0.30 0.45 -10.13; Si -0.34 -3.88 -9.36; N 4.50 0.32 9.17; N -2.10 4.11 9.12; Ta -7.10 0.86 7.67; Ta 6.99 -1.85 7.65; Si -4.11 2.63 -9.37; Ta -1.38 -0.22 10.53; Co 1.53 -2.80 -10.17; Ta 1.37 -0.81 10.58; Co 3.42 0.46 -10.16; Co -2.22 -2.79 -10.17; Si 5.30 -0.60 -9.37; Ta 0.44 1.99 10.61; N -5.85 -0.23 9.17; Co 1.53 3.73 -10.16; Co -4.14 0.44 -10.13; Ta -0.52 -2.94 10.58; Si -2.22 1.54 -10.71; Si -0.33 -1.70 -10.93; Si 1.54 1.56 -10.92; Si -6.01 -0.64 -9.36; Ta -2.40 2.49 10.67; Ta -3.31 -2.37 10.57; Ta 3.24 1.40 10.83; Ta -4.25 0.28 10.61; Ta 4.13 -1.32 10.61; Ta -0.56 4.72 10.52; Si 3.40 -1.70 -10.92; N -6.80 2.47 9.07; Co 5.30 -2.76 -10.13; Si -4.11 -1.71 -10.92; Ta -5.25 2.95 10.52; Si -0.33 0.49 -12.37; Si -5.99 1.54 -10.94; Ta -7.13 0.87 10.57; Si 1.56 -2.77 -12.40; Si 1.32 0.45 12.74; Si 3.40 0.50 -12.40; Si -2.25 -2.72 -12.40; Si -2.44 0.48 12.71; Si 1.49 3.72 -12.40; Si -4.14 0.47 -12.37; Co -0.51 -0.76 13.15; Si -0.64 3.46 12.70; Si 7.17 -1.69 -10.93; Co -2.24 1.58 -12.90; Si -0.53 -2.93 13.04; Co 1.41 2.57 13.20; Co 3.15 -0.75 13.20; Si 5.02 0.23 12.73; Si 5.27 -2.73 -12.37; Si -4.12 3.54 12.71; Co -4.24 -0.84 13.20; Si -6.03 0.29 12.73; Co -6.17 2.49 13.13; Co 6.99 -0.75 13.13"}, "run_times": ["relaxations with the learned potential PET-MAD, which propose the guest's sites, 3 runs (96 to 189 atoms): 59 to 441 s each on 16 vCPUs (AMD EPYC).", "r²SCAN relaxation, 14 runs (96 to 189 atoms): 70 to 1,716 s each on 8 vCPUs (AMD EPYC, Intel Xeon).", "r²SCAN single point, with a search for lower electronic states, in the DFT code, 2 runs (96 atoms): 358 to 477 s each on 8 vCPUs (AMD EPYC).", "PBEsol stresses of the perfect crystal, for its lattice, in the DFT code (3 atoms): 6 s on 16 vCPUs (AMD EPYC).", "PBEsol single point, with a search for lower electronic states, in the DFT code, 2 runs (96 atoms): 203 to 275 s each on 8 vCPUs (AMD EPYC).", "RPBE stresses of the perfect crystal, for its lattice, in the DFT code (3 atoms): 6 s on 16 vCPUs (AMD EPYC).", "RPBE single point, with a search for lower electronic states, in the DFT code, 2 runs (96 atoms): 225 to 438 s each on 8 vCPUs (AMD EPYC, Intel Xeon).", "r²SCAN single point, with a search for lower electronic states, in the DFT code, 2 runs (189 atoms): 69 to 684 s each on one H200.", "r²SCAN single point, with a search for lower electronic states, in the DFT code, 6 runs (189 atoms): 1,142 to 3,008 s each on 16 vCPUs (AMD EPYC, Intel Xeon).", "PBEsol single point, with a search for lower electronic states, in the DFT code, 3 runs (189 atoms): 36 to 46 s each on one H100.", "PBEsol single point, with a search for lower electronic states, in the DFT code, 2 runs (189 atoms): 41 to 43 s each on one H200.", "RPBE single point, with a search for lower electronic states, in the DFT code, 3 runs (189 atoms): 32 to 50 s each on one H100.", "RPBE single point, with a search for lower electronic states, in the DFT code, 2 runs (189 atoms): 30 to 46 s each on one H200.", "r²SCAN relaxation (189 atoms): 21 s on one H200.", "r²SCAN relaxation, 3 runs (189 atoms): 17 to 33 s each on one H100.", "r²SCAN single point, with a search for lower electronic states, in the DFT code, 2 runs (189 atoms): 141 to 444 s each on one H100."]}